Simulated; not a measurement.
{"series": "CHCHCHCHCCH* → CHCCHCHCCH* + H*, on the clean faces of conductors", "what_changes": "the face", "about": "These values are gathered from the members' own records, and the series may have further members that aren't given here. A pair of members is compared in the methods that have both. The methods disagree on it if two put it in opposite orders, each by more than any stated margin, and it's otherwise too close to tell if one is within that margin. Signs are counted likewise. A percentage is null where the mean size is within the margin. Agreement between methods doesn't show that they're right.", "quantities": [{"quantity": "the reaction's energy, in eV", "methods_and_checks": ["Plane-wave PAW DFT. rev-vdW-DF2 made the structures and vibrations, from starts that learned potentials proposed, and r²SCAN+rVV10, optB88-vdW and RPBE are single points on those structures. optB88-vdW is close kin to rev-vdW-DF2, so their agreement shows little, and RPBE has no dispersion, so it binds large fragments too weakly. A star marks what is adsorbed. Each fragment is alone in its cell on a clean face, where a film that grows is crowded and rough. Energies are electronic, with no zero-point energy unless they say so. Against 9 binding energies of H, O and small molecules on Ru, Rh and Ir, derived from measurements, the mean absolute error was 0.33 eV (29% of the mean size) in rev-vdW-DF2, 0.49 (43%) in r²SCAN+rVV10, 0.33 (29%) in optB88-vdW and 0.29 (25%) in RPBE. In rev-vdW-DF2, all of them were too strong. RPBE's error is mostly that of NH₃ and two alkanes, which it binds too weakly or not at all. In rev-vdW-DF2, 7 differences between them of over 0.2 eV (0.61 on average) were 25% off, and 100% had the right sign. So rev-vdW-DF2 missed our pass mark (0.2 eV and 25%, with differences under 50% off and 85% right in sign). Trends between faces are barely tested. No measured case had a halogen, a precursor or a large ligand, or was on Mo or a compound."], "members": [{"member": "Mo(111)", "rev-vdW-DF2": -1.06, "r²SCAN+rVV10": -1.14, "optB88-vdW": -0.9, "RPBE": -0.81}, {"member": "W(110)", "rev-vdW-DF2": -1.1, "r²SCAN+rVV10": -1.24, "optB88-vdW": -1.13, "RPBE": -1.23}], "agreement": {"margin": 0.05, "all methods but RPBE": {"on_each_member's_sign": {"agree": 2, "disagree": 0}, "on_each_pair's_order": {"agree": 0, "disagree": 0, "too_close_to_tell": 1}}, "all methods": {"on_each_member's_sign": {"agree": 2, "disagree": 0}, "on_each_pair's_order": {"agree": 0, "disagree": 0, "too_close_to_tell": 1}}, "r²SCAN+rVV10 against rev-vdW-DF2": {"on_each_member's_sign": {"agree": 2, "disagree": 0}, "on_each_pair's_order": {"agree": 0, "disagree": 0, "too_close_to_tell": 1}, "mean_difference": -0.11, "mean_absolute_difference_as_percent_of_the_mean_size": 10.2, "mean_absolute_difference_in_changes_between_members_as_percent_of_their_mean_size": null}, "optB88-vdW against rev-vdW-DF2": {"on_each_member's_sign": {"agree": 2, "disagree": 0}, "on_each_pair's_order": {"agree": 0, "disagree": 0, "too_close_to_tell": 1}, "mean_difference": 0.065, "mean_absolute_difference_as_percent_of_the_mean_size": 8.8, "mean_absolute_difference_in_changes_between_members_as_percent_of_their_mean_size": null}, "RPBE against rev-vdW-DF2": {"on_each_member's_sign": {"agree": 2, "disagree": 0}, "on_each_pair's_order": {"agree": 0, "disagree": 0, "too_close_to_tell": 1}, "mean_difference": 0.06, "mean_absolute_difference_as_percent_of_the_mean_size": 17.6, "mean_absolute_difference_in_changes_between_members_as_percent_of_their_mean_size": null}}}, {"quantity": "the barrier, as the rise from the reactants to the highest of them, the top and the products, in eV", "methods_and_checks": ["Plane-wave PAW DFT. rev-vdW-DF2 made the structures and vibrations, from starts that learned potentials proposed, and r²SCAN+rVV10, optB88-vdW and RPBE are single points on those structures. optB88-vdW is close kin to rev-vdW-DF2, so their agreement shows little, and RPBE has no dispersion, so it binds large fragments too weakly. A star marks what is adsorbed. Each fragment is alone in its cell on a clean face, where a film that grows is crowded and rough. Energies are electronic, with no zero-point energy unless they say so. Against 15 barriers of small molecules on Ru, Rh, Ir and NiAl, derived from measurements (three are those of functionals that match molecular beams, one of them RPBE), the mean absolute error was 0.41 eV (46% of the mean size) in rev-vdW-DF2, 0.50 (55%) in r²SCAN+rVV10, 0.35 (39%) in optB88-vdW and 0.16 (18%) in RPBE. On average rev-vdW-DF2 put the 7 from the gas 0.56 eV (77%) too low, the 5 splittings on the surface 0.29 eV (31%) too low and the 3 recombinations 0.28 eV (22%) too high. In rev-vdW-DF2, 29 differences between them of over 0.2 eV (0.87 on average) were 58% off, and 86% had the right sign. So rev-vdW-DF2 missed our pass mark (0.2 eV and 25%, with differences under 50% off and 85% right in sign). RPBE met it. Trends between faces are barely tested. No measured case had a halogen, a precursor or a large ligand, or was on Mo or a silicide."], "members": [{"member": "Mo(111)", "rev-vdW-DF2": 0.15, "r²SCAN+rVV10": 0.17, "optB88-vdW": 0.35, "RPBE": 0.44}, {"member": "W(110)", "rev-vdW-DF2": 0.47, "r²SCAN+rVV10": 0.48, "optB88-vdW": 0.5, "RPBE": 0.54}], "agreement": {"margin": 0.05, "all methods but RPBE": {"on_each_member's_sign": {"agree": 2, "disagree": 0}, "on_each_pair's_order": {"agree": 1, "disagree": 0}}, "all methods": {"on_each_member's_sign": {"agree": 2, "disagree": 0}, "on_each_pair's_order": {"agree": 1, "disagree": 0}}, "r²SCAN+rVV10 against rev-vdW-DF2": {"on_each_member's_sign": {"agree": 2, "disagree": 0}, "on_each_pair's_order": {"agree": 1, "disagree": 0}, "mean_difference": 0.015, "mean_absolute_difference_as_percent_of_the_mean_size": 4.8, "mean_absolute_difference_in_changes_between_members_as_percent_of_their_mean_size": 3.1}, "optB88-vdW against rev-vdW-DF2": {"on_each_member's_sign": {"agree": 2, "disagree": 0}, "on_each_pair's_order": {"agree": 1, "disagree": 0}, "mean_difference": 0.115, "mean_absolute_difference_as_percent_of_the_mean_size": 37.1, "mean_absolute_difference_in_changes_between_members_as_percent_of_their_mean_size": 53.1}, "RPBE against rev-vdW-DF2": {"on_each_member's_sign": {"agree": 2, "disagree": 0}, "on_each_pair's_order": {"agree": 1, "disagree": 0}, "mean_difference": 0.18, "mean_absolute_difference_as_percent_of_the_mean_size": 58.1, "mean_absolute_difference_in_changes_between_members_as_percent_of_their_mean_size": 68.8}}}]}